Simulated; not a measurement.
{"formula": "CaHAsO4·2H2O", "space_group": "Cc", "property": "refractive index and optical absorption", "method": {"name": "r²SCAN+rVV10 by independent particles, moved to HSE06's gap, without excitons, local fields, phonons or spin–orbit coupling", "program": "dft", "known_error": "In our tests on 54 crystals with direct gaps over 1.2 eV, it missed the refractive index measured below the gap by 3% on average, while Abbe numbers were about a quarter too high, and absorption near the edge was often only half the measured."}, "notes": ["Local fields would lower the index and the absorption most for light polarised perpendicular to its layers. In our tests on four layered semiconductors, that index less the one within the layers was 0.2 to 0.6 too high, so a large birefringence may be half the real one, and a small one many times too small or of the wrong sign.", "The onsets share the error of HSE06's gap. In our tests on 19 crystals other than halides to which it gave over 6 eV, HSE06 missed the measured gap, mostly an edge of absorption, by 0.65 eV on average, and was usually too narrow.", "The remaining notes are on the crystal's structure and ground state.", "The gap in r²SCAN+rVV10 is typically 20 to 30% too narrow, by our tests."], "caution": "The crystal's structure or ground state is in some doubt; see the notes after the results.", "structure": {"cell": {"a": 6.506, "b": 15.32, "c": 5.922, "beta": 121.09}, "sites": [["Ca", "4a", 0, 0.1714, 0], ["H", "4a", 0.0929, 0.4337, 0.1073], ["H", "4a", 0.2487, 0.0095, 0.3468], ["H", "4a", 0.2353, 0.085, 0.5176], ["H", "4a", 0.2625, 0.4899, 0.7695], ["H", "4a", 0.2982, 0.3344, 0.9051], ["As", "4a", 0.4806, 0.1753, 0.9844], ["O", "4a", 0.0878, 0.2792, 0.3113], ["O", "4a", 0.2363, 0.374, 0.7485], ["O", "4a", 0.2505, 0.0737, 0.3628], ["O", "4a", 0.2514, 0.4466, 0.2585], ["O", "4a", 0.2633, 0.1012, 0.8289], ["O", "4a", 0.374, 0.2494, 0.109]], "relaxed_in": "r²SCAN+rVV10", "starting_structure": "a measured one from the Crystallography Open Database"}, "values": {"refractive_index_at_long_wavelengths": 1.61, "electronic_permittivity": 2.6, "refractive_index_at_589_nm": 1.63, "refractive_index_at_589_nm_by_polarisation": {"at 43° from c": 1.61, "at 11° from a": 1.63, "along b": 1.64}, "birefringence_at_long_wavelengths": 0.022, "birefringence_at_589_nm": 0.023, "abbe_number": 64, "onset_of_direct_absorption_at_1_per_μm_eV": 6.63, "onset_above_band_gap_eV": 0.3, "onset_of_direct_absorption_at_10_per_μm_eV": 7.3, "direct_absorption_at_589_nm_per_μm": 0, "efficiency_of_an_ideal_solar_cell_0.5_μm_thick_by_direct_absorption_percent": 0.0}, "measured": ["Measured: refractive index 1.589 (pharmacolite, monoclinic, at 589 nm).", "Measured: refractive index 1.589 (pharmacolite, at 589 nm, single listed index).", "Measured: refractive index 1.589 (pharmacolite, at 589 nm, single listed value)."], "ground_state": {"method": "r²SCAN+rVV10", "program": "dft", "energy_above_hull_meV_per_atom": 1, "magnetic_order": "none"}, "notes_on_the_results": {"notes": ["Every transition is moved up by 1.31 eV, which makes the least direct gap 6.34 eV, as in HSE06. That is also its band gap, to within 0.02 eV.", "The transition across r²SCAN+rVV10's least direct gap, at Γ, is weak: its Kane energy 2|p|²/m is 0.05 eV, as a mean over polarisations. The first transition at that point whose mean Kane energy is 1 eV or more lies 0.25 eV higher.", "Some polarisation reaches 1 per μm at 6.59 eV, and at 6.73 eV all of them do, a spread of 0.15 eV. The first polarisation lies at 26° from c and the last along b, 90° apart.", "Up to 13 eV, the mean ε₂, smoothed, has peaks of 1.5 at 8.3 eV and 3.3 at 10.7 eV.", "The remaining notes are on the crystal's structure and ground state.", "Learned potentials relaxed some other structures of this formula and put them higher, and DFT didn't calculate them, so one may still be lower."]}, "run_times": {"this_property": ["HSE06 single point with band energies (26 atoms, 24 k-points, bands at 3 k-points): 36 s on 16 vCPUs (AMD EPYC).", "r²SCAN+rVV10 single point with independent-particle optics, 2 runs (26 atoms, 72 k-points): 26 s (1 k-point for the optics, 53 empty bands) and 2.9 min (73 empty bands) on 16 vCPUs (AMD EPYC).", "Together these used 62 vCPU-minutes."]}}